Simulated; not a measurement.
{"formula": "BaMn(PO4)2", "space_group": "P-3", "property": "refractive index and optical absorption", "method": {"name": "r²SCAN+U by independent particles, moved to HSE06's gap, without excitons, local fields, phonons or spin–orbit coupling", "program": "dft", "known_error": "We have no test on magnets, and in our tests on 54 other crystals with direct gaps over 1.2 eV, it missed the refractive index measured below the gap by 3% on average."}, "notes": ["In a magnet one shift for all transitions is crude, and those within an ion's own shell, which colour many such crystals, are missing.", "The onsets share the error of HSE06's gap. In our tests on 44 magnetic insulators of 3d metals, HSE06 missed the measured gap, mostly an edge of absorption, by 0.7 eV on average, and was usually too wide.", "Coordinates of k are in the reciprocal axes of the conventional cell.", "The remaining notes are on the crystal's structure and ground state.", "In our tests on oxides, the gap in r²SCAN with a U missed measured ones by 0.5 eV on average, and was about as often too wide as too narrow.", "r²SCAN+U can choose the wrong magnetic order, or give one to a crystal that really has none."], "caution": "The crystal's structure or ground state is in some doubt; see the notes after the results.", "values": {"refractive_index_at_long_wavelengths": 1.91, "electronic_permittivity": 3.66, "refractive_index_at_589_nm": 1.99, "refractive_index_at_589_nm_by_polarisation": {"across c": 1.98, "along c": 2.0}, "birefringence_at_long_wavelengths": 0.021, "birefringence_at_589_nm": 0.025, "abbe_number": 15, "onset_of_direct_absorption_at_1_per_μm_eV": 3.72, "onset_above_band_gap_eV": 0.12, "onset_of_direct_absorption_at_10_per_μm_eV": 3.73, "direct_absorption_at_589_nm_per_μm": 0, "efficiency_of_an_ideal_solar_cell_0.5_μm_thick_by_direct_absorption_percent": 0.5}, "structure": {"cell": {"a": 4.796, "c": 7.639}, "sites": [["Ba", "1a", 0, 0, 0], ["Mn", "1b", 0, 0, 0.5], ["P", "2d", "1/3", "2/3", 0.29], ["O", "2d", "1/3", "2/3", 0.0912], ["O", "6g", 0.0548, 0.3375, 0.3515]], "relaxed_in": "r²SCAN+U (U = 1.7 eV on Mn)", "starting_structure": "a calculated one from the Alexandria database"}, "ground_state": {"method": "r²SCAN+U", "program": "dft", "energy_above_hull_meV_per_atom": 0, "magnetic_order": "ferromagnetic", "kind_of_order_is_decided_in_this_method": false}, "notes_on_the_results": {"notes": ["Every transition is moved up by 1.20 eV, which makes the least direct gap 3.72 eV, as in HSE06. The band gap in HSE06 is 3.60 eV, and without a phonon or the flip of a spin nothing is absorbed between the two.", "The transition across r²SCAN+U's least direct gap, at a point near k = (0.27, −0.13, 0.27), is weak: its Kane energy 2|p|²/m is 0.24 eV, as a mean over polarisations (0.04 across c and 0.65 along c). The first transition at that point whose mean Kane energy is 1 eV or more lies 1.31 eV higher. But absorption is strong just above that gap, so the transition across the least direct gap doesn't describe the edge.", "Up to 11 eV, the mean ε₂, smoothed, has peaks of 3.4 at 3.9 eV, 4.8 at 5.2 eV and 1.8 at 7.0 eV.", "The remaining notes are on the crystal's structure and ground state.", "The magnetic order is undecided, since the lowest states are too close to rank with confidence.", "The gap depends on the order: in r²SCAN+U and on the same k-points, another state, with opposed spins and no net moment, has a gap that is 0.06 eV wider."]}, "run_times": {"this_property": ["HSE06 single point with band energies (12 atoms, 48 k-points, bands at 5 k-points, spin-polarised): 28 s on 16 vCPUs (AMD EPYC).", "r²SCAN+U single point with independent-particle optics, 2 runs (12 atoms, 288 k-points, spin-polarised): 18 s (1 k-point for the optics, 29 empty bands) and 1.9 min (45 empty bands) on 16 vCPUs (AMD EPYC).", "Together these used 42 vCPU-minutes."]}}